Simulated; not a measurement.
{"material": "amorphous SiO₂/largely crystalline HfO₂ with an oxide layer of 50% W and 50% Zr, at 10.9×10¹⁴ cations/cm²", "family": "thinner and thicker dipole layers between amorphous silica and largely crystalline hafnia", "design": {"dopant": "Zr", "codopant": "W", "share": 50, "cations": 12}, "added_cations_1e14_per_cm2": {"W": 5.44, "Zr": 5.44}, "method": "Learned potentials made this structure. NEP89 quenched the two films, and PET-MAD relaxed them, and then, with every mass set to 25 u, melted the middle of the stack at 5000 K, held it at 3200 K for 4.5 ps, cooled it to 1400 K in 9 ps and then to 100 K, and relaxed it. r²SCAN at 500 eV (PAW, Γ point, dipole correction) then relaxed it for up to 12 steps, towards 0.12 eV/Å. Atoms tagged 0 stayed where the potentials put them, and those tagged 2 moved as one body. The undoped stacks' and crystalline oxides' values were calculated beforehand in the DFT code, with the same PAW files. A threshold shift is the vacuum step of a blank, which is the same stack with a layer of HfO₂, less this stack's. The blank's layer has as many cations as this one. What HSE06 adds to the blank is taken from a blank with eight. No cell was tested for whether bonds still join the silica to the hafnia.", "check_against_measurements": "At this dose the method failed its check. With La, Al and Y, mean shifts from the blank were 0.37 V off, where predicting no shift gives 0.29, though the three came out in the measured order. From the stack with no layer, which wasn't the check's zero, they were 0.20 V off. The measured values were interpolated or scaled from other doses, and the other elements and quantities are unchecked at this one. No measured shift was compared for W. No measured shift was compared for Zr.", "limits": "There is no silicon channel, gate metal or fixed charge, and the layer was put at the interface by hand. The potentials have no explicit long-range electrostatics. PET-MAD's energies favour large dipoles more than r²SCAN's do, so it probably exaggerates differences between layers. The slab's free faces can set its gap. The melt's height is fixed by an assumed volume for each oxide, which the added thickness mostly repeats.", "note": "This is one small glass. Its step scatters from glass to glass by 0.6 to 1.2 V, depending on the layer, so only the mean of many is a prediction. A state's shares are as the DFT code divides it among the atoms, and another division would give other shares.", "zero_of_the_shifts": "The blank only adds HfO₂ to HfO₂, which should shift nothing, yet its vacuum step lies 0.41 ± 0.05 V from that of the stack with no layer, for an unknown cause. So the zero of these shifts is unsure by about that much, and those from the blank were mostly more negative than the measured ones. This layer's mean shift is negative from the blank and positive from the stack with no layer, so the calculation doesn't show which way it moves a threshold.", "threshold_shift_of_all_cells_V": {"mean": -0.16, "standard_error": 0.068, "cells": 128, "mean_from_the_stack_with_no_layer": 0.25}, "r2SCAN": {"vacuum_step_hafnia_less_silica_eV": -1.592, "slab_gap_eV": 2.677, "highest_filled_state_shares": {"O": 0.95, "Si": 0.0, "Hf": 0.04, "Zr": 0.01, "W": 0.0}, "lowest_empty_state_shares": {"O": 0.36, "Si": 0.0, "Hf": 0.06, "Zr": 0.0, "W": 0.57}, "threshold_shift_V": -0.135, "largest_force_left_eV_per_angstrom": 0.16, "dopants": {"W": {"effective_coordination_number": 4.36, "oxygen_bond_angstrom": 1.817, "share_of_its_oxygens_on_Si": 0.11, "share_of_its_oxygens_on_Hf": 0.52}, "Zr": {"effective_coordination_number": 5.17, "oxygen_bond_angstrom": 2.063, "share_of_its_oxygens_on_Si": 0.29, "share_of_its_oxygens_on_Hf": 0.39}}, "Si_O_Si_bridges": 42, "oxygens_on_one_Si": 12, "O_O_bonds": 0}, "structure_from_the_learned_potentials": {"cell_angstrom": [10.5, 10.5, 31.0], "elements": "O O O Si O Si Si Si Si O O O Si O O Si O O Si O Si O O Si O Si O Si O Si O O O O O Si O O Si O Si O O O O O O Si O O O O O O O Si O Si Si Si Si O Si O O O O O Si O O O O Hf O Hf Hf O O O O O O O O O Hf Hf O O O Hf O Hf O O O O Hf O Hf O O O Hf O Hf Hf O O O O Hf Hf Hf O Hf Hf O Hf O O O Hf Hf Hf O O O Hf O Hf O O O O O O O O Hf O O O O O O Zr W O O O O O O W W O O O O O O O W W O O O Zr O Zr O O O O Zr Zr O O O O O O Zr W", "tags": "101001111001011111000011000010001111110101010010000100011110101101010100221221221222211121211122222122112111212212211112111122121221112121111222111111111111111111111111111111111111111111", "positions_angstrom": [[2.997, 5.492, 9.8], [8.64, 5.703, 7.332], [2.091, 9.795, 8.87], [5.654, 4.928, 6.522], [6.681, 10.021, 8.632], [5.916, 0.901, 8.924], [8.798, 5.248, 14.047], [3.883, 5.895, 11.102], [1.708, 4.878, 9.051], [6.353, 4.644, 7.969], [8.553, 8.902, 7.214], [9.71, 6.986, 19.927], [1.719, 0.686, 8.313], [9.903, 1.888, 10.675], [7.575, 6.338, 11.526], [9.45, 0.348, 11.029], [4.683, 0.371, 9.838], [1.543, 2.396, 12.151], [2.967, 1.622, 5.744], [2.766, 3.223, 5.433], [8.082, 9.222, 8.711], [2.188, 3.916, 7.802], [7.563, 7.808, 9.421], [0.872, 2.523, 10.632], [8.873, 7.211, 5.185], [7.969, 4.474, 8.179], [9.904, 9.843, 5.173], [2.728, 4.519, 6.387], [9.26, 4.762, 12.538], [0.227, 0.651, 5.714], [0.451, 7.987, 6.555], [4.494, 1.259, 5.251], [7.22, 3.503, 11.838], [9.11, 10.03, 9.655], [8.384, 4.553, 9.753], [2.567, 8.313, 9.15], [1.7, 1.676, 9.573], [5.969, 8.742, 11.265], [8.563, 2.838, 5.791], [3.421, 9.768, 11.732], [8.208, 5.837, 5.761], [8.099, 0.75, 11.88], [2.876, 1.287, 7.338], [0.108, 10.065, 11.815], [8.455, 3.114, 7.405], [5.592, 3.574, 5.657], [3.78, 4.763, 12.272], [9.53, 8.482, 6.001], [0.432, 0.506, 7.33], [6.58, 5.996, 5.714], [1.726, 0.815, 5.052], [1.499, 7.926, 10.305], [4.114, 5.325, 6.648], [0.811, 6.047, 8.341], [7.326, 1.817, 5.376], [0.158, 7.602, 14.908], [7.19, 5.283, 14.181], [4.595, 9.465, 10.679], [6.591, 7.32, 10.653], [1.43, 6.865, 7.089], [6.982, 1.924, 11.612], [1.761, 5.754, 5.938], [8.099, 4.798, 11.356], [0.848, 4.057, 10.152], [8.563, 4.352, 5.106], [5.35, 6.261, 10.506], [5.712, 1.647, 7.49], [4.099, 8.345, 9.626], [5.797, 2.002, 5.919], [9.394, 5.384, 17.86], [2.737, 7.598, 7.719], [9.898, 2.016, 5.41], [8.27, 3.062, 24.135], [9.744, 10.061, 25.519], [4.275, 5.608, 20.657], [9.746, 3.062, 25.519], [1.907, 8.311, 24.416], [4.425, 8.341, 21.545], [0.54, 4.81, 25.887], [3.02, 6.561, 24.132], [1.707, 8.435, 22.116], [5.741, 6.563, 23.938], [8.599, 1.313, 25.948], [3.348, 4.812, 25.946], [8.268, 6.565, 24.136], [1.9, 6.693, 20.186], [5.837, 2.926, 21.728], [8.179, 8.341, 20.614], [0.539, 8.312, 25.89], [10.075, 1.41, 19.097], [5.74, 10.062, 23.938], [5.573, 10.052, 21.789], [9.471, 5.203, 22.065], [0.401, 6.569, 21.736], [0.493, 3.061, 23.931], [5.788, 1.311, 25.895], [3.022, 3.062, 24.131], [8.599, 8.314, 25.948], [4.494, 3.06, 25.522], [6.986, 1.326, 22.25], [7.157, 1.313, 24.423], [3.346, 1.312, 25.945], [7.178, 6.448, 20.392], [4.43, 6.474, 14.712], [7.158, 4.812, 24.422], [1.668, 2.644, 20.453], [5.633, 6.518, 21.725], [0.21, 9.996, 21.862], [0.491, 10.06, 23.932], [6.486, 4.738, 22.294], [0.491, 6.562, 23.933], [8.6, 4.814, 25.947], [0.573, 6.622, 18.304], [7.155, 8.313, 24.425], [1.909, 4.81, 24.416], [3.887, 3.138, 21.06], [2.611, 4.605, 20.065], [2.801, 8.569, 20.262], [5.546, 1.749, 15.946], [4.491, 10.061, 25.522], [9.816, 1.34, 21.833], [0.302, 4.659, 20.066], [2.063, 5.264, 18.064], [2.438, 3.827, 16.642], [1.908, 1.312, 24.415], [9.744, 6.562, 25.519], [9.623, 8.267, 22.134], [5.788, 4.811, 25.892], [6.03, 6.984, 16.794], [4.491, 6.56, 25.522], [5.743, 3.061, 23.937], [8.347, 1.369, 20.302], [1.885, 4.893, 15.111], [9.651, 9.903, 17.323], [3.346, 8.312, 25.944], [3.649, 3.293, 18.452], [0.539, 1.312, 25.887], [1.598, 10.412, 20.285], [3.998, 0.09, 20.207], [6.869, 8.339, 22.254], [0.002, 3.379, 21.803], [3.019, 10.062, 24.132], [8.268, 10.063, 24.135], [5.787, 8.312, 25.897], [1.207, 8.607, 18.712], [3.204, 7.108, 12.0], [10.277, 1.484, 14.386], [2.912, 5.904, 13.744], [9.214, 3.569, 17.025], [4.56, 10.046, 14.382], [7.378, 10.299, 14.689], [1.86, 1.038, 22.39], [1.662, 0.67, 17.532], [9.453, 6.675, 14.357], [5.741, 9.838, 16.904], [3.004, 1.438, 21.04], [5.809, 0.677, 14.525], [8.556, 1.929, 16.488], [0.439, 3.196, 17.11], [6.81, 4.207, 17.081], [4.403, 4.054, 16.153], [8.522, 3.254, 21.088], [9.494, 9.861, 20.171], [4.335, 8.215, 18.844], [0.456, 10.435, 18.507], [5.846, 8.401, 17.852], [7.451, 8.414, 18.611], [2.434, 2.247, 15.053], [0.56, 7.234, 16.415], [5.492, 2.902, 17.75], [9.238, 4.253, 15.268], [1.759, 8.762, 12.102], [1.958, 10.372, 13.742], [6.24, 2.419, 19.727], [5.913, 1.519, 12.849], [6.653, 1.867, 10.013], [8.711, 5.008, 19.936], [9.176, 0.148, 15.53], [1.395, 7.483, 13.801], [6.993, 10.164, 20.39], [4.436, 1.253, 22.308], [8.509, 3.242, 18.72], [1.657, 4.821, 22.223], [10.12, 9.121, 14.766], [5.834, 5.384, 15.6], [1.454, 1.519, 13.789]]}, "structure_after_r2SCAN": {"cell_angstrom": [10.5, 10.5, 31.0], "elements": "O O O Si O Si Si Si Si O O O Si O O Si O O Si O Si O O Si O Si O Si O Si O O O O O Si O O Si O Si O O O O O O Si O O O O O O O Si O Si Si Si Si O Si O O O O O Si O O O O Hf O Hf Hf O O O O O O O O O Hf Hf O O O Hf O Hf O O O O Hf O Hf O O O Hf O Hf Hf O O O O Hf Hf Hf O Hf Hf O Hf O O O Hf Hf Hf O O O Hf O Hf O O O O O O O O Hf O O O O O O Zr W O O O O O O W W O O O O O O O W W O O O Zr O Zr O O O O Zr Zr O O O O O O Zr W", "tags": "101001111001011111000011000010001111110101010010000100011110101101010100221221221222211121211122222122112111212212211112111122121221112121111222111111111111111111111111111111111111111111", "positions_angstrom": [[3.039, 5.494, 9.752], [8.64, 5.703, 7.332], [2.089, 9.804, 8.896], [5.654, 4.928, 6.522], [6.681, 10.021, 8.632], [5.947, 0.92, 8.913], [8.964, 5.257, 13.967], [3.957, 5.893, 11.027], [1.725, 4.887, 9.044], [6.353, 4.644, 7.969], [8.553, 8.902, 7.214], [10.201, 6.974, 19.735], [1.719, 0.686, 8.313], [9.966, 1.902, 10.685], [7.588, 6.335, 11.531], [9.503, 0.354, 10.993], [4.745, 0.419, 9.877], [1.672, 2.37, 12.111], [2.967, 1.622, 5.744], [2.766, 3.223, 5.433], [8.082, 9.222, 8.711], [2.188, 3.916, 7.802], [7.61, 7.81, 9.423], [0.934, 2.534, 10.632], [8.873, 7.211, 5.185], [7.969, 4.474, 8.179], [9.904, 9.843, 5.173], [2.728, 4.519, 6.387], [9.368, 4.796, 12.444], [0.227, 0.651, 5.714], [0.451, 7.987, 6.555], [4.494, 1.259, 5.251], [7.31, 3.499, 11.828], [9.127, 10.053, 9.622], [8.414, 4.565, 9.734], [2.613, 8.33, 9.132], [1.731, 1.692, 9.554], [6.002, 8.73, 11.257], [8.563, 2.838, 5.791], [3.472, 9.759, 11.709], [8.208, 5.837, 5.761], [8.144, 0.757, 11.828], [2.876, 1.287, 7.338], [0.16, 10.055, 11.765], [8.455, 3.114, 7.405], [5.592, 3.574, 5.657], [3.902, 4.769, 12.202], [9.53, 8.482, 6.001], [0.432, 0.506, 7.33], [6.58, 5.996, 5.714], [1.726, 0.815, 5.052], [1.566, 7.888, 10.28], [4.114, 5.325, 6.648], [0.811, 6.047, 8.341], [7.326, 1.817, 5.376], [0.282, 7.634, 14.808], [7.365, 5.253, 14.16], [4.652, 9.482, 10.657], [6.63, 7.32, 10.635], [1.43, 6.865, 7.089], [7.044, 1.938, 11.531], [1.761, 5.754, 5.938], [8.15, 4.812, 11.329], [0.893, 4.074, 10.174], [8.563, 4.352, 5.106], [5.406, 6.27, 10.398], [5.712, 1.647, 7.49], [4.157, 8.407, 9.557], [5.797, 2.002, 5.919], [9.839, 5.346, 17.696], [2.737, 7.598, 7.719], [9.898, 2.016, 5.41], [8.789, 3.059, 23.913], [10.262, 10.058, 25.298], [4.778, 5.609, 20.431], [10.264, 3.058, 25.298], [2.425, 8.308, 24.195], [4.92, 8.334, 21.327], [1.058, 4.806, 25.666], [3.538, 6.558, 23.91], [2.215, 8.436, 21.889], [6.259, 6.56, 23.716], [9.117, 1.309, 25.726], [3.866, 4.808, 25.724], [8.787, 6.561, 23.914], [2.394, 6.696, 19.97], [6.335, 2.926, 21.534], [8.686, 8.335, 20.406], [1.058, 8.309, 25.668], [10.589, 1.45, 18.936], [6.258, 10.058, 23.717], [6.075, 10.044, 21.562], [9.969, 5.198, 21.876], [0.899, 6.567, 21.535], [1.012, 3.057, 23.71], [6.306, 1.308, 25.673], [3.54, 3.058, 23.91], [9.118, 8.31, 25.727], [5.012, 3.057, 25.3], [7.488, 1.296, 22.016], [7.676, 1.309, 24.202], [3.865, 1.309, 25.723], [7.684, 6.443, 20.229], [4.595, 6.511, 14.662], [7.677, 4.809, 24.2], [2.144, 2.658, 20.289], [6.127, 6.516, 21.514], [0.713, 9.996, 21.646], [1.009, 10.057, 23.711], [6.984, 4.737, 22.078], [1.01, 6.559, 23.711], [9.119, 4.811, 25.726], [1.022, 6.626, 18.134], [7.674, 8.31, 24.203], [2.427, 4.806, 24.195], [4.373, 3.158, 20.915], [3.09, 4.61, 19.892], [3.302, 8.568, 20.036], [5.886, 1.927, 15.73], [5.009, 10.058, 25.301], [10.316, 1.325, 21.629], [0.77, 4.658, 19.874], [2.484, 5.228, 17.887], [2.834, 3.756, 16.523], [2.426, 1.309, 24.194], [10.263, 6.559, 25.298], [10.126, 8.266, 21.929], [6.307, 4.808, 25.67], [6.441, 7.525, 16.286], [5.01, 6.557, 25.3], [6.262, 3.057, 23.716], [8.823, 1.37, 20.088], [2.156, 4.801, 15.029], [10.085, 9.994, 17.164], [3.865, 8.308, 25.722], [4.07, 3.199, 18.34], [1.058, 1.309, 25.666], [2.094, 10.416, 20.066], [4.494, 0.09, 19.999], [7.366, 8.351, 22.039], [0.498, 3.362, 21.598], [3.537, 10.058, 23.911], [8.786, 10.059, 23.914], [6.306, 8.308, 25.675], [1.693, 8.614, 18.49], [3.316, 7.116, 11.928], [10.566, 1.512, 14.416], [3.086, 5.92, 13.688], [9.603, 3.584, 16.872], [4.737, 10.11, 14.56], [7.546, 10.396, 14.562], [2.384, 1.022, 22.166], [2.161, 0.685, 17.345], [9.568, 6.7, 14.292], [6.473, 10.288, 17.162], [3.519, 1.458, 20.827], [5.975, 0.752, 14.395], [8.76, 1.993, 16.387], [0.793, 3.114, 16.897], [7.076, 4.488, 17.125], [4.755, 4.158, 16.091], [9.017, 3.234, 20.917], [9.988, 9.862, 19.96], [4.896, 8.262, 18.634], [0.941, 10.465, 18.319], [6.401, 8.63, 17.684], [7.978, 8.251, 18.406], [2.821, 2.191, 14.932], [0.794, 7.259, 16.275], [5.938, 2.963, 17.61], [9.536, 4.254, 15.12], [1.811, 8.753, 12.05], [2.101, 10.322, 13.711], [6.705, 2.405, 19.569], [5.904, 1.506, 12.677], [6.741, 1.909, 9.935], [9.173, 4.996, 19.779], [9.35, 0.203, 15.457], [1.504, 7.451, 13.706], [7.467, 10.123, 20.125], [4.937, 1.244, 22.103], [8.897, 3.244, 18.565], [2.169, 4.834, 22.005], [10.225, 9.14, 14.647], [6.092, 5.61, 15.592], [1.717, 1.499, 13.75]]}, "run_times": ["melt and quench of 2 cells with the learned potential PET-MAD, 64 runs (186 atoms): 4,592 to 6,851 s each on 4 vCPUs (AMD EPYC).", "r²SCAN relaxation, 128 runs (186 atoms): 148 to 1,033 s each on 16 vCPUs (AMD EPYC, Intel Xeon).", "HSE06 single point, 4 runs (186 atoms): 611 to 1,264 s each on 16 vCPUs (AMD EPYC, Intel Xeon)."]}